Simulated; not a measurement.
{"formula": "KErMo2O8", "space_group": "Pbcn", "property": "effective masses", "method": {"name": "r²SCAN without spin–orbit coupling or phonons, as the bare bands' conductivity masses, averaged over each edge's carriers at 300 K", "program": "Our DFT code and BoltzTraP2 26.3.1"}, "notes": ["A carrier's mass is the harmonic mean over directions.", "The distance to the next band is the least at one k-point, among the states within 0.1 eV of the edge.", "Real 4f levels, which are left out, can lie within the gap, and then take the place of a band edge.", "Values are capped at 50 mₑ. A heavier mass is only rough, and the interpolation's noise can make it far too light.", "The remaining notes are on the crystal's structure and ground state.", "Er is calculated as trivalent, with its 4f electrons held in the core, so their moment and levels are left out. Its PAW file is pslibrary's, regenerated with an added f projector that was set by agreement with VASP.", "The gap in r²SCAN is usually too narrow, but the 4f levels that are left out, above all Pr's and Tb's, can really lie inside a wide gap, and make the real one narrower still."], "caution": "Some of these results are doubtful; see the notes after them.", "structure": {"cell": {"a": 5.038, "b": 18.55, "c": 7.86}, "sites": [["K", "4c", 0, 0.2252, 0.25], ["Er", "4c", 0, 0.9963, 0.25], ["Mo", "8d", 0.0209, 0.4002, 0.5094], ["O", "8d", 0.1055, 0.3139, 0.985], ["O", "8d", 0.2343, 0.4038, 0.3312], ["O", "8d", 0.2421, 0.4076, 0.6862], ["O", "8d", 0.2477, 0.034, 0.5031]], "relaxed_in": "r²SCAN", "starting_structure": "a measured one from the Crystallography Open Database"}, "values": {"electron_mass_mₑ": 4.3, "electron_masses_by_direction_mₑ": {"along c": 2.7, "along a": 3.7, "along b": 22}, "electron_density_of_states_mass_mₑ": 4.2, "effective_density_of_conduction_states_at_300_K_per_cm3": 2.1e+20, "conduction_bottom_at": "Γ", "distance_to_the_next_conduction_band_eV": 0.0, "hole_mass_mₑ": 3.6, "hole_masses_by_direction_mₑ": {"along c": 2.2, "along a": 2.6, "along b": "over 50"}, "hole_density_of_states_mass_mₑ": 6.4, "effective_density_of_valence_states_at_300_K_per_cm3": 4.1e+20, "valence_top_at": "Γ", "distance_to_the_next_valence_band_eV": 0.0}, "ground_state": {"method": "r²SCAN", "program": "our DFT code", "energy_above_hull_meV_per_atom": 0, "magnetic_order_without_4f_moments": "none"}, "notes_on_the_results": {"notes": ["Holes, whose edge lies at Γ: 2.24 mₑ along c, 2.63 along a and 420 along b, with a harmonic mean of 3.62. Their density-of-states mass, with all bands and valleys, is 6.42 mₑ. At the edge's own wavevector, the next band lies 0.01 eV lower. Among the states within 0.1 eV of the edge, that vertical distance falls to zero."], "on_the_method": {"known_error": "We have no test on bands as narrow as its electrons' and holes', whose masses depend strongly on the functional, and whose real carriers often hop as small polarons."}}, "run_times": {"this_property": ["Our DFT code, r²SCAN single point with band energies, 5 runs (48 atoms, 18 k-points): from 29 s (bands at 24 k-points) to 3.3 min (bands at 320 k-points) on 16 vCPUs (AMD EPYC), summing to 9.6 min.", "BoltzTraP2, band interpolation and Boltzmann transport (48 atoms, 26 bands, 296 irreducible k-points): 6 s on 4 vCPUs (AMD EPYC).", "Together these used 2.6 vCPU-hours."]}}